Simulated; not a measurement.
{"formula": "Ti3NbRu4", "space_group": "Pmmm", "property": "electric field gradients and quadrupole couplings", "method": {"name": "r²SCAN", "program": "dft", "known_error": "In our tests on 74 crystals, 83 quadrupole couplings of various elements lay typically 10% from the measured ones, and within 25% four times in five, though small ones can be far off."}, "notes": ["The gradients are for atoms at rest. Vzz is the tensor's principal value of largest size. A coupling is the size of eQVzz/h, for the isotope's tabulated quadrupole moment Q (Stone, IAEA, INDC(NDS)-0833, 2021). A site's number counts its element's sites in the structure's order."], "caution": "Some of these results are doubtful; see the notes after them.", "structure": {"cell": {"a": 3.089, "b": 4.373, "c": 8.74}, "sites": [["Ti", "1a", 0, 0, 0], ["Ti", "2r", 0, 0.5, 0.2456], ["Nb", "1c", 0, 0, 0.5], ["Ru", "1f", 0.5, 0.5, 0], ["Ru", "1h", 0.5, 0.5, 0.5], ["Ru", "2s", 0.5, 0, 0.2466]], "relaxed_in": "r²SCAN", "starting_structure": "a calculated one from the Alexandria database"}, "values": {"sites": {"Ti1": {"Vzz_1e21_V_per_m2": 0.32, "asymmetry": 0.11, "isotope": "49Ti", "quadrupole_coupling_size_MHz": 1.93, "highest_NQR_line_MHz": 0.413}, "Ti2": {"Vzz_1e21_V_per_m2": 0.2, "asymmetry": 0.07, "isotope": "49Ti", "quadrupole_coupling_size_MHz": 1.19, "highest_NQR_line_MHz": 0.254}, "Nb": {"Vzz_1e21_V_per_m2": -1.2, "asymmetry": 0.44, "Vzz_axis": "along a", "isotope": "93Nb", "quadrupole_coupling_size_MHz": 9.32, "highest_NQR_line_MHz": 1.53}, "Ru1": {"Vzz_1e21_V_per_m2": 0.86, "asymmetry": 0.52, "isotope": "101Ru", "quadrupole_coupling_size_MHz": 9.61, "highest_NQR_line_MHz": 2.75}, "Ru2": {"Vzz_1e21_V_per_m2": -0.91, "asymmetry": 0.85, "isotope": "101Ru", "quadrupole_coupling_size_MHz": 10.1, "highest_NQR_line_MHz": 2.75}, "Ru3": {"Vzz_1e21_V_per_m2": -0.29, "asymmetry": 0.95, "isotope": "101Ru", "quadrupole_coupling_size_MHz": 3.24, "highest_NQR_line_MHz": 0.863}}}, "ground_state": {"method": "r²SCAN", "program": "dft", "energy_above_hull_meV_per_atom": 14, "magnetic_order": "none"}, "notes_on_the_results": {"notes": ["At Nb, a coarser mesh of k-points changes the gradient by 14%.", "By Löwdin's projections, Nb's d orbitals hold 4.17 electrons, and dxy + dx²−y² − (dxz + dyz)/2 − dz² is −0.05, with z along the axis of Vzz. These counts move charge from anions to cations, so they compare only between sites with like neighbours, and to about 0.03 electron. A positive imbalance makes Vzz more positive, but uneven p orbitals, which aren't counted, often outweigh it.", "At Ti1, Ti2, Ru1, Ru2 and Ru3, a coarser mesh of k-points may change the gradient by up to a quarter, or by 0.04 × 10²¹ V/m² where it is small.", "Where the asymmetry is near 1, Vzz's sign and axis say little."]}, "run_times": {"this_property": ["r²SCAN single point with electric field gradients, 2 runs (8 atoms): 12 s (1,584 k-points) and 23 s (3,328 k-points) on 16 vCPUs (AMD EPYC).", "r²SCAN single point (8 atoms, 704 k-points): 31 s on 4 vCPUs (AMD EPYC).", "Together these used 11 vCPU-minutes."]}}